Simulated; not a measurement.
{"formula": "La2Zn6Ge3", "space_group": "P-62m", "property": "relaxed structure and formation energy", "method": {"name": "r²SCAN", "program": "dft", "known_error": "On alloys and other crystals with few anions or none in our tests, it missed measured formation enthalpies by 0.05 eV per atom and volumes by 1.5% on average."}, "notes": ["A learned potential took the relaxation's first steps, and DFT finished it. No distortion of lower symmetry was looked for, except any that an order of spins or orbitals brings, so the crystal may be unstable against one.", "The hull is built from a list of measured and predicted phases of these elements, in the same method. Most of those were relaxed by a learned potential and then loosely by DFT, which in a few left the potential's cell as it was.", "The states at the Fermi level are averaged over about 0.1 eV.", "A label such as Zn1 counts that element's sites, in the structure's order.", "The formation energy is relative to double hcp La, hcp Zn and diamond Ge.", "Our list of phases has no other structure of this formula, so none was compared."], "values": {"formation_energy_eV_per_atom": -0.513, "energy_above_hull_meV_per_atom": 0, "cohesive_energy_eV_per_atom": 3.09, "band_gap_eV": 0.0, "states_at_fermi_level_per_eV_per_atom": 0.1, "unenhanced_sommerfeld_coefficient_mJ_per_K2_per_mol_of_atoms": 0.23, "density_g_per_cm3": 6.99, "volume_Å3_per_atom": 19.17, "magnetic_order": "none", "dimensions_of_bonding": 3, "is_polar": false, "nearest_neighbours_Å": {"Zn–Zn": 2.49, "Zn–Ge": 2.53, "La–Ge": 3.17}, "neighbours": {"La": "6 Ge at 3.17 Å and 9 Zn (3 at 3.27 and 6 at 3.44 Å)", "Zn1": "6 Zn (2 at 2.49 and 4 at 2.84 Å), 2 Ge at 2.53 Å and 2 La at 3.27 Å", "Zn2": "3 Ge (1 at 2.56 and 2 at 2.62 Å), 4 Zn at 2.84 Å and 4 La at 3.44 Å", "Ge": "5 Zn (2 at 2.53, 1 at 2.56 and 2 at 2.62 Å) and 4 La at 3.17 Å"}, "lowest_mixture_of_other_formulas": [{"formula": "La2Zn5Ge3", "space_group": "Ibam", "share_of_atoms": 0.813, "formation_energy_eV_per_atom": -0.536, "structure_is_from": "Alexandria"}, {"formula": "LaZn13", "space_group": "Fm-3c", "share_of_atoms": 0.134, "formation_energy_eV_per_atom": -0.249, "structure_is_from": "the Materials Project"}, {"formula": "La2Zn3Ge6", "space_group": "Cmcm", "share_of_atoms": 0.053, "formation_energy_eV_per_atom": -0.484, "structure_is_from": "the Materials Project"}], "energy_above_that_mixture_meV_per_atom": -18}, "measured": ["Measured at an unlisted temperature: a = 7.709 Å and c = 4.150 Å (Grytsiv et al., Journal of Physics: Condensed Matter 15, 3053, 2003; COD 1533546). The relaxed volume is 1.3% smaller. In the measured cell, the relaxed fractional coordinates put every atom within 0.02 Å of its measured place.", "Measured: volume 19.41 Å³/atom (diffraction)."], "structure": {"cell": {"a": 7.673, "c": 4.136}, "sites": [["La", "2c", "1/3", "2/3", 0], ["Zn", "3f", 0.1872, 0, 0], ["Zn", "3g", 0.7109, 0, 0.5], ["Ge", "3g", 0.3769, 0, 0.5]], "relaxed_in": "r²SCAN", "before_relaxation": {"source": "a measured one from the Crystallography Open Database", "space_group": "P-62m", "cell": {"a": 7.709, "c": 4.15}, "sites": [["La", "2c", "1/3", "2/3", 0], ["Zn", "3f", 0.1881, 0, 0], ["Zn", "3g", 0.709, 0, 0.5], ["Ge", "3g", 0.3776, 0, 0.5]]}}, "notes_on_the_results": {"notes": ["The relaxed crystal is itself among the listed phases, one from the Materials Project, and the Materials Project or the COD lists a sample in its space group.", "No lower state came from starting with parallel spins.", "It has no gap, as the valence and conduction bands overlap, by at least 0.62 eV."]}, "run_times": {"relaxation_and_ground_state": ["r²SCAN single point, 5 runs (11 atoms): from 9 s (225 k-points, light settings) to 39 s (225 k-points, spin-polarised, light settings) on 4 vCPUs (AMD EPYC), summing to 1.8 min.", "r²SCAN relaxation (11 atoms, 225 k-points, 5 steps): 35 s on 16 vCPUs (AMD EPYC).", "r²SCAN single point with band energies, 2 runs (11 atoms, 250 k-points): 20 s (bands at 120 k-points) and 48 s (bands at 331 k-points) on 16 vCPUs (AMD EPYC).", "r²SCAN single point with band energies, 2 runs (11 atoms, 250 k-points): 21 s (bands at 21 k-points) and 26 s (bands at 38 k-points) on 4 vCPUs (AMD EPYC).", "Together these used 38 vCPU-minutes."]}}